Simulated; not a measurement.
{"material": "amorphous SiO₂/largely crystalline HfO₂ with an oxide layer of 75% Ti and 25% Ho", "family": "dipole layers between amorphous silica and largely crystalline hafnia", "design": {"dopant": "Ho", "codopant": "Ti", "share": 75}, "added_cations_1e14_per_cm2": {"Ho": 1.81, "Ti": 5.44}, "method": "Learned potentials made this structure. NEP89 quenched the two films, and PET-MAD relaxed them, and then, with every mass set to 25 u, melted the middle of the stack at 5000 K, held it at 3200 K for 4.5 ps, cooled it to 1400 K in 9 ps and then to 100 K, and relaxed it. r²SCAN in our DFT code at 500 eV (PAW, Γ point, dipole correction) then relaxed it for up to 12 steps, towards 0.12 eV/Å. Atoms tagged 0 stayed where the potentials put them, and those tagged 2 moved as one body. The undoped stacks' and crystalline oxides' values were calculated beforehand in our DFT code, with the same PAW files. A threshold shift is the vacuum step of a blank, which is the same stack with a layer of HfO₂, less this stack's. The learned potential is poor for open 4f shells, so it melted Y in place of Ho, and only the DFT relaxation tells the two apart. There Ho is trivalent, with its 4f electrons held in the core, so their levels are left out of the gap.", "check_against_measurements": "This method missed its check: for six elements, differences between mean shifts were 0.32 V off, where 0.25 was allowed and predicting no change gives 0.44. That supports a large change's direction, and not its size. The other quantities are unchecked. No measured shift was compared for Ho. Measured with Ti alone, in other stacks: about +0.25 V for 1 nm of its oxide (Maeng et al., Applied Physics Letters 96, 082905, 2010).", "limits": "There is no silicon channel, gate metal or fixed charge, and the layer was put at the interface by hand. The potentials have no explicit long-range electrostatics. PET-MAD's energies favour large dipoles more than r²SCAN's do, so it probably exaggerates differences between layers. The slab's free faces can set its gap. The melt's height is fixed by an assumed volume for each oxide, which the added thickness mostly repeats.", "note": "This is one small glass. Its step scatters from glass to glass by 0.6 to 1.2 V, depending on the layer, so only the mean of many is a prediction. A state's shares are as our DFT code divides it among the atoms, and another division would give other shares.", "caution": "Some of these results are doubtful; see the notes after them.", "zero_of_the_shifts": "The blank only adds HfO₂ to HfO₂, which should shift nothing, yet its vacuum step lies 0.26 ± 0.05 V from that of the stack with no layer, for an unknown cause. So the zero of these shifts is unsure by about that much, and those from the blank were mostly more negative than the measured ones. This layer's mean shift is negative from the blank and positive from the stack with no layer, so the calculation doesn't show which way it moves a threshold.", "threshold_shift_of_all_cells_V": {"mean": -0.212, "standard_error": 0.063, "cells": 127, "mean_from_the_stack_with_no_layer": 0.057}, "r2SCAN": {"vacuum_step_hafnia_less_silica_eV": -1.23, "slab_gap_eV": 3.092, "highest_filled_state_shares": {"Si": 0.0, "O": 0.95, "Hf": 0.05, "Ti": 0.0, "Ho": 0.0}, "lowest_empty_state_shares": {"Si": 0.01, "O": 0.21, "Hf": 0.02, "Ti": 0.77, "Ho": 0.0}, "threshold_shift_V": -0.163, "largest_force_left_eV_per_angstrom": 0.1, "dopants": {"Ho": {"effective_coordination_number": 5.71, "oxygen_bond_angstrom": 2.304, "share_of_its_oxygens_on_Si": 0.67, "share_of_its_oxygens_on_Hf": 0.56}, "Ti": {"effective_coordination_number": 4.1, "oxygen_bond_angstrom": 1.848, "share_of_its_oxygens_on_Si": 0.35, "share_of_its_oxygens_on_Hf": 0.5}}, "Si_O_Si_bridges": 41, "oxygens_on_one_Si": 14, "O_O_bonds": 0}, "structure_from_the_learned_potentials": {"cell_angstrom": [10.5, 10.5, 29.0], "elements": "Si O O O O O O O O O Si Si O Si O O O O O Si O O Si Si Si O O Si O O O O O Si Si Si Si O O O Si O Si O O Si O Si O O O O O O O Si Si O O Si O Si Si O O Si O O O O O Si Hf Hf O Hf Hf O O O Hf O Hf O O O O O O O O O O O Hf Hf O O O O O O O O O O O Hf O O O Hf O Hf Hf O Hf O O Hf O Hf Hf O O Hf O O Hf O O Hf Hf O Hf O O O Hf O Hf O O Hf O Ti O Ti O Ti O O O O O O Ti Ho Ti Ti O Ho O O O O O", "tags": "01001000000011111010000110011010001111010101011010101011001001100001111011121212221222222221112211222112122112121211121212221112211121211112122111111111111111111111111", "positions_angstrom": [[1.001, 0.464, 6.254], [0.693, 9.221, 10.105], [0.733, 9.462, 5.627], [10.414, 1.648, 5.912], [0.535, 7.379, 12.111], [9.079, 9.995, 8.591], [3.467, 5.588, 7.466], [7.79, 6.24, 5.266], [2.524, 7.428, 5.641], [0.857, 7.606, 7.579], [3.625, 1.691, 6.718], [9.263, 5.832, 5.849], [9.633, 0.382, 14.573], [4.932, 5.849, 15.49], [7.905, 1.87, 13.444], [0.2, 3.691, 10.445], [7.265, 6.779, 11.938], [1.061, 4.887, 7.816], [10.481, 2.04, 12.53], [0.24, 6.236, 8.209], [2.949, 3.075, 7.204], [9.174, 3.035, 7.946], [0.988, 7.881, 5.976], [9.726, 4.978, 10.445], [3.45, 2.888, 10.584], [4.939, 6.402, 5.318], [7.831, 2.153, 5.888], [0.52, 2.23, 11.035], [0.038, 6.232, 9.797], [4.55, 7.909, 7.398], [4.742, 2.008, 10.073], [6.599, 3.22, 7.946], [0.977, 0.293, 7.86], [2.572, 4.368, 8.079], [9.482, 1.828, 13.771], [0.061, 10.369, 9.142], [8.066, 5.715, 12.857], [7.429, 9.006, 10.448], [10.41, 6.859, 5.256], [7.176, 4.434, 13.212], [3.802, 6.824, 6.433], [7.55, 2.568, 10.281], [9.294, 2.764, 6.322], [8.357, 4.82, 9.6], [5.089, 1.95, 6.05], [6.443, 7.842, 11.053], [2.998, 4.071, 9.593], [7.906, 3.385, 8.923], [2.149, 2.027, 10.998], [3.947, 0.714, 7.951], [2.733, 8.806, 11.747], [9.305, 6.053, 7.473], [10.355, 1.158, 10.071], [6.349, 5.993, 7.428], [9.418, 5.237, 12.006], [4.156, 9.565, 11.725], [7.565, 9.588, 8.922], [6.233, 4.165, 5.491], [7.478, 9.052, 15.761], [6.339, 5.727, 5.821], [6.504, 0.295, 8.696], [4.971, 0.612, 9.185], [1.113, 8.828, 11.635], [2.498, 0.951, 5.806], [7.126, 8.416, 7.903], [6.422, 2.822, 6.359], [9.533, 4.225, 5.596], [0.72, 7.595, 14.869], [5.735, 7.158, 9.743], [0.263, 1.606, 16.882], [4.465, 9.958, 10.169], [5.906, 7.376, 8.133], [1.996, 8.281, 19.507], [8.833, 3.197, 19.561], [8.175, 3.671, 17.691], [8.805, 7.066, 23.315], [5.305, 8.256, 19.666], [1.802, 8.32, 21.731], [9.756, 2.984, 14.875], [1.805, 0.346, 21.925], [3.554, 9.733, 22.214], [5.304, 8.321, 21.733], [5.456, 3.23, 19.631], [0.058, 5.916, 23.738], [3.554, 3.11, 23.686], [8.805, 5.594, 21.929], [0.054, 8.356, 23.687], [5.303, 3.07, 21.729], [7.05, 3.108, 23.685], [7.054, 8.359, 23.69], [3.556, 0.67, 23.739], [2.125, 9.452, 17.845], [3.45, 3.974, 20.0], [7.308, 1.147, 16.525], [3.555, 4.481, 22.214], [0.054, 9.731, 22.217], [10.499, 4.286, 20.082], [5.319, 9.52, 17.923], [0.055, 3.108, 23.684], [7.054, 0.669, 23.744], [1.805, 3.071, 21.729], [6.786, 9.627, 20.081], [5.348, 2.499, 14.309], [3.555, 5.919, 23.742], [3.607, 9.462, 20.058], [8.804, 8.321, 21.733], [5.306, 0.345, 21.925], [1.514, 2.909, 19.669], [1.734, 5.235, 13.103], [5.303, 5.595, 21.926], [0.386, 9.422, 19.939], [7.054, 9.731, 22.219], [9.034, 6.384, 17.341], [1.806, 7.066, 23.313], [3.554, 0.442, 17.688], [8.936, 6.348, 14.068], [3.774, 1.282, 14.489], [8.804, 0.344, 21.93], [6.374, 5.197, 15.978], [5.305, 1.816, 23.313], [7.144, 4.51, 20.002], [8.804, 1.817, 23.314], [5.304, 7.066, 23.315], [7.053, 5.92, 23.739], [5.03, 1.571, 18.562], [1.169, 3.086, 16.038], [3.019, 1.843, 16.408], [0.055, 0.669, 23.74], [1.806, 1.818, 23.313], [10.318, 9.398, 16.484], [7.198, 1.957, 19.802], [0.341, 0.131, 18.275], [7.053, 4.482, 22.214], [2.198, 1.202, 18.962], [0.056, 4.482, 22.214], [5.065, 7.464, 15.588], [2.132, 10.41, 14.794], [6.434, 7.144, 18.534], [6.89, 0.452, 18.596], [1.807, 5.596, 21.923], [7.248, 5.51, 17.854], [3.55, 8.36, 23.685], [8.804, 3.07, 21.731], [3.234, 5.322, 18.276], [4.65, 10.378, 15.683], [0.275, 6.352, 13.542], [4.532, 5.439, 13.983], [8.664, 10.36, 16.19], [0.494, 9.76, 12.779], [3.217, 4.355, 13.387], [8.759, 10.382, 18.124], [1.806, 3.864, 17.901], [4.242, 0.363, 12.688], [0.586, 5.121, 15.853], [3.671, 6.92, 19.456], [2.43, 2.949, 14.289], [0.652, 9.584, 14.648], [7.298, 3.118, 15.345], [0.181, 6.643, 16.674], [5.718, 9.011, 16.138], [5.218, 4.623, 18.262], [6.377, 2.678, 12.106], [10.267, 1.768, 19.521], [3.634, 5.447, 16.358], [1.428, 6.738, 18.109], [5.339, 8.488, 12.055], [4.1, 3.593, 11.895]]}, "structure_after_r2SCAN": {"cell_angstrom": [10.5, 10.5, 29.0], "elements": "Si O O O O O O O O O Si Si O Si O O O O O Si O O Si Si Si O O Si O O O O O Si Si Si Si O O O Si O Si O O Si O Si O O O O O O O Si Si O O Si O Si Si O O Si O O O O O Si Hf Hf O Hf Hf O O O Hf O Hf O O O O O O O O O O O Hf Hf O O O O O O O O O O O Hf O O O Hf O Hf Hf O Hf O O Hf O Hf Hf O O Hf O O Hf O O Hf Hf O Hf O O O Hf O Hf O O Hf O Ti O Ti O Ti O O O O O O Ti Ho Ti Ti O Ho O O O O O", "tags": "01001000000011111010000110011010001111010101011010101011001001100001111011121212221222222221112211222112122112121211121212221112211121211112122111111111111111111111111", "positions_angstrom": [[1.001, 0.464, 6.254], [0.726, 9.249, 10.093], [0.733, 9.462, 5.627], [10.414, 1.648, 5.912], [0.545, 7.471, 12.122], [9.079, 9.995, 8.591], [3.467, 5.588, 7.466], [7.79, 6.24, 5.266], [2.524, 7.428, 5.641], [0.857, 7.606, 7.579], [3.625, 1.691, 6.718], [9.263, 5.832, 5.849], [9.768, 0.64, 14.551], [5.07, 6.122, 15.332], [8.008, 2.034, 13.399], [0.24, 3.727, 10.38], [7.307, 6.848, 11.914], [1.061, 4.887, 7.816], [10.609, 2.164, 12.495], [0.24, 6.236, 8.209], [2.949, 3.075, 7.204], [9.174, 3.035, 7.946], [0.988, 7.881, 5.976], [9.74, 4.993, 10.424], [3.509, 2.919, 10.556], [4.939, 6.402, 5.318], [7.831, 2.153, 5.888], [0.58, 2.273, 10.974], [0.034, 6.263, 9.791], [4.55, 7.909, 7.398], [4.783, 2.042, 10.028], [6.599, 3.22, 7.946], [0.977, 0.293, 7.86], [2.572, 4.368, 8.079], [9.582, 2.053, 13.715], [0.058, 10.384, 9.141], [8.129, 5.795, 12.818], [7.426, 9.048, 10.454], [10.41, 6.859, 5.256], [7.223, 4.531, 13.184], [3.802, 6.824, 6.433], [7.579, 2.571, 10.281], [9.294, 2.764, 6.322], [8.361, 4.824, 9.594], [5.089, 1.95, 6.05], [6.438, 7.886, 11.051], [3.036, 4.111, 9.588], [7.906, 3.385, 8.923], [2.204, 2.043, 10.921], [3.947, 0.714, 7.951], [2.74, 8.944, 11.812], [9.305, 6.053, 7.473], [10.37, 1.181, 10.066], [6.349, 5.993, 7.428], [9.454, 5.264, 11.982], [4.189, 9.65, 11.734], [7.565, 9.588, 8.922], [6.233, 4.165, 5.491], [7.613, 9.312, 15.682], [6.339, 5.727, 5.821], [6.504, 0.295, 8.696], [4.979, 0.628, 9.176], [1.124, 8.914, 11.64], [2.498, 0.951, 5.806], [7.126, 8.416, 7.903], [6.422, 2.822, 6.359], [9.533, 4.225, 5.596], [0.771, 7.815, 14.823], [5.736, 7.181, 9.748], [0.388, 1.899, 16.786], [4.462, 9.985, 10.163], [5.906, 7.376, 8.133], [2.154, 8.563, 19.401], [8.998, 3.51, 19.434], [8.307, 3.959, 17.557], [8.976, 7.378, 23.186], [5.469, 8.545, 19.536], [1.972, 8.633, 21.602], [9.854, 3.252, 14.766], [1.975, 0.658, 21.796], [3.724, 10.045, 22.085], [5.474, 8.633, 21.604], [5.618, 3.53, 19.509], [0.228, 6.229, 23.609], [3.724, 3.422, 23.556], [8.975, 5.906, 21.8], [0.225, 8.668, 23.558], [5.473, 3.382, 21.6], [7.22, 3.421, 23.556], [7.224, 8.671, 23.561], [3.726, 0.982, 23.61], [2.262, 9.726, 17.738], [3.612, 4.287, 19.878], [7.436, 1.411, 16.448], [3.725, 4.793, 22.085], [0.225, 10.043, 22.088], [10.665, 4.597, 19.947], [5.466, 9.818, 17.842], [0.225, 3.42, 23.554], [7.224, 0.981, 23.615], [1.975, 3.383, 21.6], [6.954, 9.907, 19.964], [5.479, 2.644, 14.27], [3.725, 6.231, 23.612], [3.775, 9.764, 19.914], [8.974, 8.633, 21.604], [5.476, 0.657, 21.796], [1.672, 3.212, 19.547], [1.808, 5.399, 13.007], [5.474, 5.907, 21.797], [0.546, 9.715, 19.833], [7.224, 10.044, 22.09], [9.193, 6.662, 17.238], [1.976, 7.378, 23.184], [3.709, 0.697, 17.637], [8.99, 6.452, 14.025], [3.883, 1.471, 14.422], [8.974, 0.657, 21.801], [6.498, 5.461, 15.844], [5.475, 2.128, 23.184], [7.306, 4.834, 19.862], [8.974, 2.129, 23.185], [5.474, 7.378, 23.186], [7.223, 6.232, 23.61], [5.181, 1.875, 18.464], [1.301, 3.347, 15.935], [3.133, 2.05, 16.319], [0.225, 0.981, 23.61], [1.976, 2.13, 23.183], [10.448, 9.664, 16.432], [7.361, 2.271, 19.692], [0.489, 0.424, 18.183], [7.223, 4.794, 22.085], [2.338, 1.487, 18.872], [0.226, 4.794, 22.084], [5.229, 7.741, 15.357], [2.216, 10.627, 14.644], [6.543, 7.466, 18.294], [7.029, 0.756, 18.511], [1.977, 5.908, 21.793], [7.373, 5.79, 17.717], [3.721, 8.672, 23.555], [8.974, 3.382, 21.601], [3.394, 5.619, 18.156], [4.76, 10.595, 15.627], [0.337, 6.47, 13.588], [4.649, 5.622, 13.858], [8.785, 10.624, 16.138], [0.453, 9.876, 12.73], [3.301, 4.557, 13.279], [8.902, 10.692, 18.052], [1.974, 4.15, 17.764], [4.361, 0.482, 12.644], [0.717, 5.401, 15.695], [3.838, 7.22, 19.33], [2.556, 3.161, 14.214], [0.728, 9.801, 14.578], [7.399, 3.352, 15.252], [0.335, 6.909, 16.603], [5.861, 9.24, 16.065], [5.373, 4.906, 18.129], [6.439, 2.751, 12.105], [10.42, 2.084, 19.404], [3.783, 5.797, 16.248], [1.585, 6.997, 18.025], [5.34, 8.534, 12.058], [4.16, 3.628, 11.864]]}, "notes_on_the_results": {"known_limit": "Where our DFT code holds a lanthanide's 4f shell in the core, it uses pslibrary's PAW files with an added f projector. That projector was set by agreement with VASP, so a repeat in VASP isn't wholly independent. "}, "run_times": ["melt and quench of 2 cells with the learned potential PET-MAD, 64 runs (167 atoms): 1,998 to 6,622 s each on 4 vCPUs (AMD EPYC, Intel Xeon).", "r²SCAN relaxation in our DFT code, 128 runs (167 atoms): 124 to 1,223 s each on 16 vCPUs (AMD EPYC, Intel Xeon).", "HSE06 single point in our DFT code, 4 runs (167 atoms): 518 to 1,206 s each on 16 vCPUs (AMD EPYC, Intel Xeon)."]}